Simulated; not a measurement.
{"step": "Cu(hfac)* + H* → Cu* + Hhfac*", "abbreviations": {"Hhfac": "hexafluoroacetylacetone (enol), C5H2O2F6", "hfac": "hexafluoroacetylacetonate, C5HO2F6"}, "face": "θ-CuAl₂(001)", "about": "Part of a network of reactions for the thermal atomic layer deposition of CuAl2 on itself. The slab was cut from the crystal at rev-vdW-DF2's lattice (a = 6.044, c = 4.870 Å), and is 7.1 Å thick, with its lowest 55% of atoms held and Al outermost. In rev-vdW-DF2 it had the lowest surface energy of 29 endings of 9 low-index faces that aren't polar, each in its smallest cell, at chemical potentials midway between those of the film's equilibria with its two neighbouring solids. In rev-vdW-DF2's tests of this slab with Cl, CO and an adatom, a finer k-mesh than the energies' moved an energy of adsorption by up to 0.07 eV (5.8%), a wider cell (where the site was the same) by 0.02 eV (1.8%), and more held layers by 0.10 eV (8.0%), where the percentages are of those energies' mean size. The film is taken to be this form of the crystal, though it may grow in another, or be amorphous.", "method": "Plane-wave PAW DFT in our DFT code. rev-vdW-DF2 made the structures and vibrations, from starts that learned potentials proposed, and r²SCAN+rVV10, optB88-vdW and RPBE are single points on those structures. optB88-vdW is close kin to rev-vdW-DF2, so their agreement shows little, and RPBE has no dispersion, so it binds large fragments too weakly. A star marks what is adsorbed. Each fragment is alone in its cell on a clean face, where a film that grows is crowded and rough. Energies are electronic, with no zero-point energy unless they say so. The slab is Al80Cu30, with its lowest 60 atoms held, in a cell of 1.83 nm² by 25 Å, with a dipole correction. Its k-mesh is 2×2 shifted for structures and 3×3 for energies, which are extrapolated from a Gaussian smearing of 0.2 eV. Each energy had a search for lower electronic states. rev-vdW-DF2's also tested for a magnet, and the other methods have spin only where it found one. Wavenumbers are with the slab held still, so by the reduced mass the stretch of a bond to one of its atoms is too low, by up to about half where that atom is much the lighter. Reactants and products are each at their lowest found, and apart, from runs that aren't among those timed here. Atoms count as bonded within 1.22 times the sum of their covalent radii plus 0.1 Å, and hollows of different stacking aren't told apart.", "search": "The learned potential PET-MAD began 64 scans, and refined the lowest, which it also tried at 24 other places. Another learned potential climbed from 32 copies of the lowest tops. DFT tried 2 of the lowest paths, and a lower one may exist. Moves between sites and conformers are taken to be faster than the step. One calculator jumped between all these structures, which is the likely cause of any warning on its trajectory's energy.", "known_errors": ["Against 15 barriers of small molecules on Ru, Rh, Ir and NiAl, derived from measurements (three are those of functionals that match molecular beams, one of them RPBE), the mean absolute error was 0.41 eV (46% of the mean size) in rev-vdW-DF2, 0.50 (55%) in r²SCAN+rVV10, 0.35 (39%) in optB88-vdW and 0.16 (18%) in RPBE. On average rev-vdW-DF2 put the 7 from the gas 0.56 eV (77%) too low, the 5 splittings on the surface 0.29 eV (31%) too low and the 3 recombinations 0.28 eV (22%) too high. In rev-vdW-DF2, 29 differences between them of over 0.2 eV (0.87 on average) were 58% off, and 86% had the right sign. So rev-vdW-DF2 missed our pass mark (0.2 eV and 25%, with differences under 50% off and 85% right in sign). RPBE met it. Trends between faces are barely tested. No measured case had a halogen, a precursor or a large ligand, or was on Mo or a silicide.", "In all 26 whole reactions that were checked against tabulated enthalpies (of metal halides, carbonyls and RuO₄), all four methods put the way from the gaseous precursor to the film too far uphill, by a mean 1.6 to 1.9 eV a molecule (47% to 57% of the mean size). Their spread doesn't show this error, and how it's shared among the steps is unknown.", "A random 162 steps were searched again on PET-MAD alone, about three times as hard and from another seed. In rev-vdW-DF2 its top was over 0.1 eV lower (about 14% of a typical barrier) in 24, and that much higher in 11. Only 10 of the lower ones were converged saddles that lead to the products, and those were at most 0.5 eV lower.", "As a test of the program alone, VASP made r²SCAN+rVV10 single points on the same structures for 1099 steps of smaller fragments without spin. Its barriers differed from our DFT code's by a mean 0.004 eV (0.6% of their mean size), and by at most 0.03."], "outcome": "The top is a saddle that was converged on DFT's forces, with a negative curvature along its mode. DFT relaxations from its two sides gave the structures before and after it. Those could stop at 0.05 eV/Å, so either may be a shelf and no true minimum.", "top_above_the_reactants_eV": {"rev-vdW-DF2": 1.54, "r²SCAN+rVV10": 1.63, "optB88-vdW": 1.66, "RPBE": 1.49, "range": "0.17 eV, 11% of their mean size (0.12 eV without RPBE)"}, "reaction_energy_eV": {"rev-vdW-DF2": 0.34, "r²SCAN+rVV10": 0.27, "optB88-vdW": 0.36, "RPBE": 0.39, "range": "0.12 eV, 35% of their mean size (0.09 eV without RPBE)", "signs": "agree"}, "rates": {"about": "By transition-state theory, at kT/h over the highest in free energy of the top and the two sides, with no tunnelling, diffusion or count of equivalent paths. Where two fragments meet, a constant is per site, and is to be multiplied by both coverages. The adsorbate's atoms vibrate harmonically on a rigid slab, with imaginary modes and those under 50 cm⁻¹ raised to that, which understates the entropy of what is loosely bound.", "°C": [200, 300, 400], "forward": {"rev-vdW-DF2_zero_point_change_to_the_top_eV": -0.02, "rev-vdW-DF2_prefactor_over_the_top_at_300_°C_per_s": "9.9e+12", "log10_rate_constant_per_s": {"rev-vdW-DF2": [-3.3, -0.4, 1.6], "r²SCAN+rVV10": [-4.1, -1.1, 1.0], "optB88-vdW": [-4.5, -1.4, 0.7], "RPBE": [-2.7, 0.0, 2.0], "range": [1.8, 1.4, 1.3], "range_without_RPBE": [1.2, 1.0, 0.9]}}, "backward": {"rev-vdW-DF2_zero_point_change_to_the_top_eV": -0.14, "rev-vdW-DF2_prefactor_over_the_top_at_300_°C_per_s": "4.1e+13", "log10_rate_constant_per_s": {"rev-vdW-DF2": [2.2, 4.3, 5.7], "r²SCAN+rVV10": [0.6, 3.0, 4.6], "optB88-vdW": [1.3, 3.5, 5.0], "RPBE": [3.4, 5.2, 6.5], "range": [2.8, 2.2, 1.9], "range_without_RPBE": [1.6, 1.3, 1.1]}}}, "in_rev-vdW-DF2": {"apart": {"Cu(hfac)*": "Cu to 3 Al and 1 Cu; O to 1 Al; C to 1 Al; O to 2 Al", "H*": "H to 1 Al", "Cu*": "Cu to 4 Al and 2 Cu", "Hhfac*": "O to 2 Al; C to 2 Al; C to 1 Al (×2); O to 1 Al"}, "along_the_path": {"before": {"eV_against_the_top_on_the_structures_mesh": -1.21, "parting_Cu1–O7_Å": 2.15, "forming_O7–H16_Å": 2.51, "bonded": "Cu to 4 Al and 1 Cu; O to 2 Al; C to 1 Al; O to 1 Al; H to 2 Al"}, "top": {"eV_against_the_top_on_the_structures_mesh": 0.0, "parting_Cu1–O7_Å": 2.7, "forming_O7–H16_Å": 1.22, "bonded": "Cu to 4 Al and 1 Cu; O to 2 Al; C to 1 Al; O to 1 Al"}, "after": {"eV_against_the_top_on_the_structures_mesh": -0.13, "parting_Cu1–O7_Å": 2.87, "forming_O7–H16_Å": 1.01, "bonded": "Cu to 4 Al and 1 Cu; O to 2 Al; C to 1 Al; O to 1 Al"}}, "at_the_top": {"bonds_to_the_slab_Å": {"Cu1–Cu(s)": [2.36], "Cu1–Al(s)": [2.39, 2.54, 2.69, 2.79], "O2–Al(s)": [1.9, 1.91], "C3–Al(s)": [2.13], "O7–Al(s)": [1.98]}, "own_bonds_Å": {"O2–C3": 1.48, "C3–C4": 1.47, "C4–C6": 1.34, "C6–O7": 1.38, "C6–C8": 1.5, "C8–F9": 1.35, "C8–F10": 1.37, "C8–F11": 1.36, "C3–C12": 1.52, "C12–F13": 1.36, "C12–F14": 1.37, "C12–F15": 1.36, "O7–H16": 1.22}, "bader_charge_e": -3.18, "bader_charges_e": {"Cu1": -0.66, "O2": -1.41, "C3": -0.06, "C4": -0.0, "C6": 0.48, "O7": -1.22, "C8": 1.73, "F9": -0.63, "F10": -0.64, "F11": -0.62, "C12": 1.7, "F13": -0.62, "F14": -0.67, "F15": -0.64}, "work_function_eV": {"clean": 4.06, "with_it": 4.36}, "d_band_centre_of_the_bonded_atoms_when_clean_eV": -3.81, "largest_move_of_a_slab_atom_Å": 0.36, "wavenumbers_cm-1": "1119i 30 38 45 54 66 82 91 121 129 145 163 168 203 237 278 290 342 361 374 426 457 481 486 514 558 571 612 632 683 727 753 783 817 853 912 992 1034 1052 1077 1097 1133 1169 1180 1269 1307 1660 3090", "structure_Å": "Cu1 0.00 0.00 1.29; O2 -3.04 -1.92 1.29; C3 -3.46 -3.17 1.97; C4 -2.42 -3.78 2.82; H5 -2.77 -4.53 3.52; C6 -1.11 -3.49 2.84; O7 -0.53 -2.55 2.00; C8 -0.13 -4.14 3.77; F9 -0.72 -5.05 4.58; F10 0.86 -4.79 3.08; F11 0.50 -3.22 4.55; C12 -4.61 -2.81 2.91; F13 -4.21 -2.16 4.04; F14 -5.53 -1.98 2.32; F15 -5.27 -3.93 3.31; H16 0.48 -2.89 1.42; Cu(s) -0.22 -0.43 -1.02; Al(s) -1.92 1.17 0.10; Al(s) 1.40 1.53 0.11; Al(s) -1.43 -2.17 0.29; Al(s) 1.71 -1.69 0.08; Al(s) -4.23 -1.27 -0.04; Al(s) -3.83 -4.42 0.29"}}, "notes": ["Whatever has over nine atoms other than H is in a wider cell than the rest. Each energy is taken against its own cell's clean slab."], "doubts": ["Some of these results are doubtful; see the notes after them."], "notes_on_the_results": {"doubts": ["Cu* moves distant atoms of the slab by up to 0.63 Å, so its energy may include a change of the face itself."]}, "run_times": ["a search for a fragment's poses with the learned potential PET-MAD (125 atoms): 1,540 s on 16 vCPUs (AMD EPYC).", "a search for a step's saddles with the learned potential PET-MAD, 2 runs (126 atoms): 5,334 to 5,585 s each on 16 vCPUs (AMD EPYC).", "rev-vdW-DF2 search for a saddle and its ends in our DFT code, with the learned potential PET-MAD choosing the steps (126 atoms): 2,388 s on 16 vCPUs (AMD EPYC).", "rev-vdW-DF2 relaxation of a slab in our DFT code (110 atoms): 31 s on 16 vCPUs (AMD EPYC).", "rev-vdW-DF2 single point on a slab in our DFT code, with a search for lower electronic states, 3 runs (110 to 126 atoms): 31 to 360 s each on 16 vCPUs (AMD EPYC).", "r²SCAN+rVV10 single point on a slab in our DFT code, with a search for lower electronic states, 2 runs (110 to 126 atoms): 165 to 281 s each on 16 vCPUs (AMD EPYC).", "optB88-vdW single point on a slab in our DFT code, with a search for lower electronic states, 2 runs (110 to 126 atoms): 66 to 107 s each on 16 vCPUs (AMD EPYC).", "RPBE single point on a slab in our DFT code, with a search for lower electronic states, 2 runs (110 to 126 atoms): 41 to 93 s each on 16 vCPUs (AMD EPYC).", "searches for saddles and their ends with a learned potential, and not DFT (126 atoms): 31 s on one shared H100.", "rev-vdW-DF2 force constants of an adsorbate by finite differences in our DFT code, 3 runs (126 atoms): 835 to 1,252 s each on 16 vCPUs (AMD EPYC)."]}